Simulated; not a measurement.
{"step": "RhCl(CO)2* + SiH3* → Rh(CO)2* + SiH3Cl*", "face": "Rh(111)", "about": "Part of a network of reactions for the thermal atomic layer deposition of Rh on itself. The slab was cut from the crystal at rev-vdW-DF2's lattice (a = 3.811 Å), and is 6.6 Å thick, with its lowest 50% of atoms held. In rev-vdW-DF2's tests of this slab with Cl, CO and an adatom, a finer k-mesh than the energies' moved an energy of adsorption by up to 0.01 eV (0.6%), a wider cell (where the site was the same) by 0.04 eV (2.1%), and more held layers by 0.06 eV (3.0%), where the percentages are of those energies' mean size. The clean slab has no moment in rev-vdW-DF2, but r²SCAN+rVV10 has a magnetic state that is 3 meV an atom lower, which isn't used.", "method": "Plane-wave PAW DFT in our DFT code. rev-vdW-DF2 made the structures and vibrations, from starts that learned potentials proposed, and r²SCAN+rVV10, optB88-vdW and RPBE are single points on those structures. optB88-vdW is close kin to rev-vdW-DF2, so their agreement shows little, and RPBE has no dispersion, so it binds large fragments too weakly. A star marks what is adsorbed. Each fragment is alone in its cell on a clean face, where a film that grows is crowded and rough. Energies are electronic, with no zero-point energy unless they say so. The slab is Rh64, with its lowest 32 atoms held, in a cell of 1.01 nm² by 25 Å, with a dipole correction. Its k-mesh is 2×2 shifted for structures and 3×3 shifted for energies, which are extrapolated from a Gaussian smearing of 0.2 eV. Each energy had a search for lower electronic states. rev-vdW-DF2's also tested for a magnet, and the other methods have spin only where it found one. Reactants and products are each at their lowest found, and apart, from runs that aren't among those timed here. For a metal complex that any cycle doses, a whole silane, H2, O2, O3 and N2O, that is only among the forms in which it lands from the gas.", "search": "The learned potential PET-MAD began 36 scans and 80 guesses with the bonds half made, and refined the lowest.", "known_errors": ["Against 9 binding energies of H, O and small molecules on Ru, Rh and Ir, derived from measurements, the mean absolute error was 0.33 eV (29% of the mean size) in rev-vdW-DF2, 0.49 (43%) in r²SCAN+rVV10, 0.33 (29%) in optB88-vdW and 0.29 (25%) in RPBE. In rev-vdW-DF2, all of them were too strong. RPBE's error is mostly that of NH₃ and two alkanes, which it binds too weakly or not at all. In rev-vdW-DF2, 7 differences between them of over 0.2 eV (0.61 on average) were 25% off, and 100% had the right sign. So rev-vdW-DF2 missed our pass mark (0.2 eV and 25%, with differences under 50% off and 85% right in sign). Trends between faces are barely tested. No measured case had a halogen, a precursor or a large ligand, or was on Mo or a compound.", "In all 26 whole reactions that were checked against tabulated enthalpies (of metal halides, carbonyls and RuO₄), all four methods put the way from the gaseous precursor to the film too far uphill, by a mean 1.6 to 1.9 eV a molecule (47% to 57% of the mean size). Their spread doesn't show this error, and how it's shared among the steps is unknown.", "A random 162 steps were searched again on PET-MAD alone, about three times as hard and from another seed. In rev-vdW-DF2 its top was over 0.1 eV lower (about 14% of a typical barrier) in 24, and that much higher in 11. Only 10 of the lower ones were converged saddles that lead to the products, and those were at most 0.5 eV lower.", "As a test of the program alone, VASP made r²SCAN+rVV10 single points on the same structures for 1099 steps of smaller fragments without spin. Its barriers differed from our DFT code's by a mean 0.004 eV (0.6% of their mean size), and by at most 0.03."], "outcome": "Its barrier is unknown, which doesn't show that the step is slow. The search with the potential found no path from these reactants to these products.", "notes": ["SiH3* has no energy, as it relaxed to 3 H* + Si*.", "SiH3Cl* has no energy, as it relaxed to SiCl* + 3 H*."], "notes_on_the_results": {"doubts": ["Rh(CO)2* has a ligand that touches its Rh only by another atom than the usual C, which is 2.59 Å away."]}, "run_times": ["a search for a fragment's poses with the learned potential PET-MAD (70 atoms): 605 s on 16 vCPUs (AMD EPYC).", "a search for a step's saddles with the learned potential PET-MAD (74 atoms): 1,301 s on 16 vCPUs (AMD EPYC)."]}